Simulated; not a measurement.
{"formula": "Tl2CdSnBr6", "space_group": "R3", "property": "Bader charges", "method": {"name": "r²SCAN+rVV10, with Bader's analysis of the density", "program": "our DFT code", "known_error": "In our tests on over 100 crystals, our DFT code's and VASP's mean charges of an element differed by 0.01 e in the median, and by about 0.3 e at most, in perchlorates, where our DFT code's match a calculation with all the electrons."}, "notes": ["A Bader charge is not an oxidation state: in a salt it's usually smaller, and in an alloy it also counts how the atoms share the space.", "Our own script averages the atoms' charges, and gives any maximum of the density on a bond between two like atoms of a non-metal or metalloid to those atoms.", "The values leave out spin–orbit coupling.", "The remaining notes are on the crystal's structure and ground state.", "Without spin–orbit coupling, the gap in r²SCAN+rVV10 of a halide of Tl or Pb is typically about 10% too narrow."], "values": {"mean_charges_e": {"Tl": 0.72, "Cd": 1.08, "Sn": 1.22, "Br": -0.63}, "mean_basin_volumes_Å3": {"Tl": 34.9, "Cd": 16.9, "Sn": 22.6, "Br": 37.7}}, "structure": {"cell": {"a": 7.866, "c": 18.792}, "sites": [["Tl", "3a", 0, 0, 0], ["Tl", "3a", 0, 0, 0.4986], ["Cd", "3a", 0, 0, 0.7261], ["Sn", "3a", 0, 0, 0.2266], ["Br", "9b", 0.0045, 0.417, 0.4688], ["Br", "9b", 0.0899, 0.7352, 0.3044]], "relaxed_in": "r²SCAN+rVV10", "starting_structure": "a calculated one from the Alexandria database"}, "ground_state": {"method": "r²SCAN+rVV10", "program": "our DFT code", "energy_above_hull_meV_per_atom": 58, "magnetic_order": "none"}, "run_times": {"this_property": ["Our DFT code, r²SCAN+rVV10 single point with Bader charges (10 atoms, 5×5×5 k-mesh): 57 s on 4 vCPUs (Intel Xeon)."]}}